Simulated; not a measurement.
{"formula": "LaHO", "space_group": "P4/nmm", "property": "relaxed structure and formation energy", "method": {"name": "r²SCAN", "program": "dft", "known_error": "On oxides and halides in our tests, it missed measured formation enthalpies by 0.07 eV per atom and volumes by 1% on average. Its competing phases and elements may have used one too. Put on one zero, their energies agreed within 0.13 meV per atom in nine of ten, but about one magnetic run in fifty ended in another state."}, "notes": ["A learned potential took the relaxation's first steps, and DFT finished it. No distortion of lower symmetry was looked for, except any that an order of spins or orbitals brings, so the crystal may be unstable against one.", "The hull is built from a list of measured and predicted phases of these elements, in the same method. Most of those were relaxed by a learned potential and then loosely by DFT, which in a few left the potential's cell as it was.", "The formation energy leaves out zero-point energy, which matters with so much hydrogen.", "A label such as La1 counts that element's sites, in the structure's order.", "The formation energy is relative to double hcp La, O₂ molecules and H₂ molecules.", "The relaxed crystal is itself among the listed phases, one from the Materials Project.", "The gap in r²SCAN is typically 20 to 30% too narrow, by our tests."], "structure": {"origin_choice": 2, "cell": {"a": 8.074, "c": 5.713}, "sites": [["La", "2a", 0.75, 0.25, 0], ["La", "2c", 0.25, 0.25, 0.0581], ["La", "4e", 0, 0, 0.5], ["O", "8i", 0.25, 0.5139, 0.2588], ["H", "8i", 0.25, 0.0189, 0.7572]], "relaxed_in": "r²SCAN", "before_relaxation": {"source": "a calculated one from the Materials Project", "space_group": "P4/nmm", "origin_choice": 2, "cell": {"a": 8.064, "c": 5.703}, "sites": [["La", "2a", 0.75, 0.25, 0], ["La", "2c", 0.25, 0.25, 0.0575], ["La", "4e", 0, 0, 0.5], ["O", "8i", 0.25, 0.5139, 0.2586], ["H", "8i", 0.25, 0.0191, 0.7566]]}}, "values": {"formation_energy_eV_per_atom": -2.406, "energy_above_hull_meV_per_atom": 0, "cohesive_energy_eV_per_atom": 5.44, "band_gap_eV": 2.77, "gap_is_direct": false, "least_direct_gap_eV": 3.0, "density_g_per_cm3": 5.56, "volume_Å3_per_atom": 15.52, "magnetic_order": "none", "dimensions_of_bonding": 3, "is_polar": false, "nearest_neighbours_Å": {"La–O": 2.41, "La–H": 2.5}, "neighbours": {"La1": "4 O at 2.41 Å and 4 H at 2.58 Å [LaO₄H₄ cube]", "La2": "4 O at 2.42 Å and 4 H at 2.54 Å [LaO₄H₄ cube]", "La3": "4 O at 2.45 Å and 4 H at 2.50 Å [LaO₄H₄ cube]", "O": "4 La (1 at 2.41, 1 at 2.42 and 2 at 2.45 Å)", "H": "4 La (2 at 2.50, 1 at 2.54 and 1 at 2.58 Å)"}, "shortest_distances_of_other_pairs_Å": {"La–La": 3.81}, "lowest_mixture_of_other_formulas": [{"formula": "La2O3", "space_group": "P-3m1", "share_of_atoms": 0.556, "formation_energy_eV_per_atom": -3.683, "structure_is_from": "the Materials Project"}, {"formula": "LaH3", "space_group": "P6_3cm", "share_of_atoms": 0.444, "formation_energy_eV_per_atom": -0.683, "structure_is_by_analogy": true}], "energy_above_that_mixture_meV_per_atom": -56}, "notes_on_the_results": {"notes": ["Through its 4 O and 4 H, each La shares edges with 12 La.", "Another structure of this formula, one from our own calculations in space group Pnma, lies 2 meV per atom below the crystal, which counts as a tie, and its volume is about 5% smaller.", "No moments survive from a start with parallel spins.", "The band gap is indirect, from Z to Γ. The least direct gap lies at Γ."]}, "run_times": {"relaxation_and_ground_state": ["r²SCAN single point (24 atoms, 24 k-points, spin-polarised): 19 s on 4 vCPUs (AMD EPYC).", "r²SCAN single point (24 atoms, 175 k-points): 8 s on 16 vCPUs (AMD EPYC).", "r²SCAN relaxation (24 atoms, 24 k-points, 5 steps): 56 s on 4 vCPUs (AMD EPYC).", "r²SCAN single point with band energies (24 atoms, 24 k-points, bands at 39 k-points): 8 s on 16 vCPUs (AMD EPYC).", "r²SCAN single point with band energies (24 atoms, 24 k-points, bands at 6 k-points): 26 s on 4 vCPUs (AMD EPYC).", "Together these used 11 vCPU-minutes."]}}